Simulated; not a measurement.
{"film": "amorphous Na₂Si₂O₅", "guest": "Pd", "charge": "0", "method": "Plane-wave PAW DFT in our DFT code, at Γ, in fixed periodic cells with one added atom of the guest. Many starts were proposed by a learned potential, and r²SCAN found every structure here, with a cutoff of 330 eV, coarse grids and a held total spin. Energies are single points at those structures, with a free spin and the program's search for lower electronic states, in r²SCAN, r²SCAN+rVV10 and PBEsol at 570 eV, and in HSE06 and DD-PBE0 at 510 eV. (The cutoffs are smooth, and the program's warnings quote their upper ends, 10% higher.) Another method may prefer another site, spin or path than r²SCAN's. DD-PBE0 is PBE0 with 1/ε∞ of exact exchange, here 0.44. A full shell with a wide gap was tested for a magnetic state only in r²SCAN. There is no spin–orbit coupling, and no thermal or zero-point term. A cell's highest filled and lowest empty Kohn–Sham levels are given where they lie at the guest, shifted for its images, which can put them outside the gap.", "cells": "The film is modelled by 6 periodic cells, with no surface, which were chosen from 8 for a low energy, a wide gap and few dangling bonds. First the learned potential PET-MAD-S 1.6 quenched them from the melt at a median rate of about 70 K/ps, with springs to keep hot anions from pairing. r²SCAN, in an earlier build of our DFT code, then aged each by keeping whichever of over 100 local disturbances lowered it, and r²SCAN+rVV10 relaxed it to zero stress. This record uses 2 of them.", "check_against_measurements": "This film and charge haven't been checked. In the method's main check, which it missed, singly charged ions' barriers in SiO₂ and As₂Se₃ were about a quarter too low. Six looser comparisons were from 56% too low to 31% too high, and four disputed or doubtful measurements were missed by factors of 2 to 9.", "known_errors": "Cells' barriers scatter by a median 21% of their mean. A missed chain leaves a barrier too high, and a missed site too low. Searched twice as hard from another seed, 11 barriers under 2.8 eV moved by a mean of 7% (37% at worst). Higher ones are usually too high: 11 moved by a mean of 12% (39% at worst), mostly downwards. The RPA, at r²SCAN's structures, differed from 113 full shells' barriers by a mean of 4%, and VASP's r²SCAN from 14 barriers by 1%. In cells four times as large, 9 barriers at charge +1 moved by a mean of 1.4%, and 3 other saddles weren't found again. Real films have rarer and deeper traps, and other defects, than a few small cells do.", "film_alone": {"atoms_in_a_cell": {"Na": 24, "O": 60, "Si": 24}, "density_g_per_cm3": 2.49, "r²SCAN_permittivity_at_Γ_as_a_median_of_three_cells": {"static": 5.92, "optical": 2.27}, "gap_at_Γ_eV": {"r²SCAN": 4.28, "r²SCAN+rVV10": 4.16, "PBEsol": 3.69, "HSE06": 5.36, "DD-PBE0": 8.0}}, "definitions": "A cell's barrier is the highest top on the lowest chain of hops found that takes the guest from its lowest site to a site at least 10 Å away, and counts from the lowest site. The search, in r²SCAN, pulled the guest from the low sites in many directions, ran elastic bands between some of them, converged the saddles that mattered, and relaxed to both sides of each. The other methods were run only at the first site and r²SCAN's one or two highest tops, so they can miss their own highest. It's that atom's own barrier, with no field and no other defect. The charge is the whole cell's, and the barrier has no correction for its images. The film's strain energy is that of its atoms as they stand, with the guest taken away, over the untouched film. Its lasting change compares the last site with the first, each emptied and relaxed. Two of the film's atoms count as bonded up to 0.33 Å over their covalent radii's sum, unless both are Si, Ge, B or P and they share two or more N, O or C neighbours. A bond is listed as broken or made only if their distance also changes by over 0.5 Å, and a metal's contacts with metals, Si or Ge aren't listed.", "this_charge's_mean_energy_over_the_stablest_at_mid-gap_eV": {"r²SCAN": 0.0, "HSE06": 0.13}, "mean_barrier_eV": {"r²SCAN": 1.47, "r²SCAN+rVV10": 1.47, "PBEsol": 1.53, "HSE06": 1.4, "DD-PBE0": 1.32}, "methods_spread_percent_of_r²SCAN's": 14, "methods_agree_on_the_cells'_order": true, "rates": {"about": "log₁₀ of the rate a second of such a move, from each method's mean barrier, with an assumed prefactor of 10¹³ a second, no field, and the film and the charge unchanged. An error of 0.2 eV is 1.5 powers of ten at 400 °C.", "100 °C": {"r²SCAN": -6.9, "r²SCAN+rVV10": -6.9, "PBEsol": -7.7, "HSE06": -5.9, "DD-PBE0": -4.8, "r²SCAN's_slowest_and_fastest_cells": [-9.1, -4.6]}, "400 °C": {"r²SCAN": 2.0, "r²SCAN+rVV10": 2.0, "PBEsol": 1.5, "HSE06": 2.5, "DD-PBE0": 3.1, "r²SCAN's_slowest_and_fastest_cells": [0.8, 3.2]}}, "by_cell": {"cell 1": {"search": "189 pulls and 5 bands met 119 sites and 27 converged saddles, in 6,580 force calls, of which the last 4,137 gained little or nothing.", "barrier_eV": {"r²SCAN": 1.64, "r²SCAN+rVV10": 1.65, "PBEsol": 1.7, "HSE06": 1.51, "DD-PBE0": 1.44}, "r²SCAN": {"lowest_site": {"film's_bonds_changed": {"broken": {"Na–O": 4, "Si–O": 1}, "made": {"Na–O": 4, "Si–O": 1}}, "neighbours_Å": "O 2.09, O 2.10, Na 2.73, Na 2.83", "guest's_Bader_charge_e": -0.14, "cell's_moment_μB": 0, "highest_filled_level": {"over_the_film's_valence_edge_eV": 1.99, "share_on_the_guest": 0.8}, "film's_strain_energy_eV": 0.59, "atoms_within_3.6_Å_of_the_guest_xyz": "O 1.51 -0.71 1.25; O -1.61 0.72 -1.13; Na -1.31 -0.96 2.19; Na -0.63 -2.60 -0.93; Na 2.37 1.34 0.85; Na -2.04 2.09 0.55; Si -1.83 -0.28 -2.37; Si 1.52 -2.27 1.38; O -0.30 -0.25 -3.14; O 1.73 2.35 -1.34; O 1.57 -1.99 -2.36; O 1.57 -3.11 -0.04; O -2.41 -2.44 0.85; Si 1.24 -0.69 -3.24; Na -0.22 2.11 -2.85; O 0.22 -2.78 2.22"}, "highest_top": {"distance_from_the_lowest_site_Å": 5.0, "film's_bonds_changed_since_then": {"broken": {"Na–O": 6}, "made": {"Na–O": 4}}, "neighbours_Å": "O 2.29, O 2.46, Na 2.65", "guest's_Bader_charge_e": 0.01, "cell's_moment_μB": 0, "highest_filled_level": {"over_the_film's_valence_edge_eV": 2.21, "share_on_the_guest": 0.87}, "film's_strain_energy_eV": 0.32, "atoms_within_3.6_Å_of_the_guest_xyz": "O -1.56 -1.49 -0.77; O 1.64 0.55 1.75; Na -1.24 1.81 1.49; Si 2.65 -0.03 0.63; O 2.25 -1.57 0.42; O -1.05 2.46 -0.75; Si -0.43 -2.24 -1.69; O 0.33 -1.20 -2.63; O 2.68 0.93 -0.65; Si -2.33 -2.08 0.58; O 0.60 -3.21 -0.90; O -1.39 -2.78 1.60; O -3.17 -0.86 1.29"}, "hops": [{"top_eV": 1.43, "neighbours_at_the_top_Å": "O 2.15, Na 2.81, Na 2.87, Na 3.00", "next_site_eV": 0.79, "neighbours_there_Å": "O 2.11, O 2.14, Na 2.81, Na 3.13", "guest_moves_Å": 1.7, "film's_largest_move_Å": 3.9, "lesser_sites_passed": 2}, {"top_eV": 1.35, "neighbours_at_the_top_Å": "O 2.13, O 2.39, Na 2.89, Na 3.32", "next_site_eV": 1.05, "neighbours_there_Å": "O 2.10, O 2.13, Na 2.65", "guest_moves_Å": 1.1, "film's_largest_move_Å": 1.8, "lesser_sites_passed": 1}, {"top_eV": 1.64, "neighbours_at_the_top_Å": "O 2.29, O 2.46, Na 2.65", "next_site_eV": 0.58, "neighbours_there_Å": "O 2.07, O 2.14, Na 2.61, Na 2.73, Na 2.83, Na 3.02", "guest_moves_Å": 6.1, "film's_largest_move_Å": 0.8, "lesser_sites_passed": 2}, {"top_eV": 1.61, "neighbours_at_the_top_Å": "O 2.24, O 2.50, Na 2.57, Na 2.94, Na 2.96", "next_site_eV": 1.11, "neighbours_there_Å": "O 2.11, O 2.13, Na 2.56, Na 2.75", "guest_moves_Å": 4.7, "film's_largest_move_Å": 1.3, "lesser_sites_passed": 2}, {"top_eV": 1.48, "neighbours_at_the_top_Å": "O 2.31, O 2.59, Na 2.60, Na 2.94", "next_site_eV": 1.11, "neighbours_there_Å": "O 2.25, O 2.30, Na 2.71, Na 3.15, Na 3.19", "guest_moves_Å": 1.8, "film's_largest_move_Å": 1.0, "lesser_sites_passed": 1}, {"top_eV": 1.43, "neighbours_at_the_top_Å": "O 2.62, Na 2.69, Na 2.73, Na 3.55", "next_site_eV": 0.96, "neighbours_there_Å": "O 2.11, O 2.52, Si 2.63, Na 2.85, Na 2.93, Na 3.06", "guest_moves_Å": 2.0, "film's_largest_move_Å": 0.4, "lesser_sites_passed": 1}], "film's_bonds_changed_at_the_end": {"broken": {"Na–O": 5}, "made": {"Na–O": 3}}, "lasting_change_in_the_film_eV": -0.02}}, "cell 2": {"search": "288 pulls and 9 bands met 112 sites and 33 converged saddles, in 8,463 force calls, of which the last 3,704 gained little or nothing.", "barrier_eV": {"r²SCAN": 1.31, "r²SCAN+rVV10": 1.29, "PBEsol": 1.36, "HSE06": 1.3, "DD-PBE0": 1.21}, "r²SCAN": {"lowest_site": {"film's_bonds_changed": {"broken": {"Na–O": 4}, "made": {"Na–O": 5}}, "neighbours_Å": "O 2.08, O 2.12, Na 2.66, Na 2.75, Na 2.86", "guest's_Bader_charge_e": -0.14, "cell's_moment_μB": 0, "highest_filled_level": {"over_the_film's_valence_edge_eV": 1.7, "share_on_the_guest": 0.79}, "film's_strain_energy_eV": 0.44, "atoms_within_3.6_Å_of_the_guest_xyz": "O 0.10 -0.27 2.06; O 0.15 0.46 -2.07; Na 0.78 2.01 1.56; Na 0.68 -1.80 -1.97; Na 2.64 0.60 -0.92; Si -0.66 1.82 -2.21; O -0.43 2.85 -0.94; Si -1.01 -1.26 2.65; O -1.88 -2.03 1.49"}, "highest_top": {"distance_from_the_lowest_site_Å": 7.6, "film's_bonds_changed_since_then": {"broken": {"Na–O": 1}}, "neighbours_Å": "O 2.17, O 2.43, O 2.47, Na 2.70, Na 2.89", "guest's_Bader_charge_e": -0.04, "cell's_moment_μB": 0, "highest_filled_level": {"over_the_film's_valence_edge_eV": 2.69, "share_on_the_guest": 0.83}, "film's_strain_energy_eV": 0.31, "atoms_within_3.6_Å_of_the_guest_xyz": "O 0.32 -0.98 1.91; O -0.99 2.21 -0.25; O 0.49 1.17 -2.12; Na 1.19 2.39 0.41; Si -1.02 1.83 -1.78; Na -2.22 -1.25 -1.36; O 1.12 -2.78 0.12; Si 0.43 -2.59 1.58; Si 1.00 -0.18 3.16; O -2.23 0.93 -2.28; O 0.32 1.28 3.20; O -1.18 -2.98 1.42; Na -3.30 1.43 -0.04"}, "hops": [{"top_eV": 1.16, "neighbours_at_the_top_Å": "O 2.26, O 2.56, O 2.64, Na 2.78", "next_site_eV": 1.01, "neighbours_there_Å": "O 2.23, O 2.29, Na 2.97, Na 3.35", "guest_moves_Å": 5.2, "film's_largest_move_Å": 0.7, "lesser_sites_passed": 3}, {"top_eV": 1.29, "neighbours_at_the_top_Å": "O 2.28, O 2.49, O 2.51, Na 2.72", "next_site_eV": 1.1, "neighbours_there_Å": "O 2.16, O 2.21, Na 2.77, Na 3.06", "guest_moves_Å": 2.5, "film's_largest_move_Å": 0.7, "lesser_sites_passed": 1}, {"top_eV": 1.31, "neighbours_at_the_top_Å": "O 2.17, O 2.43, O 2.47, Na 2.70, Na 2.89", "next_site_eV": 0.52, "neighbours_there_Å": "O 2.04, O 2.09, Na 2.74, Na 3.04", "guest_moves_Å": 1.7, "film's_largest_move_Å": 0.8}, {"top_eV": 1.07, "neighbours_at_the_top_Å": "O 2.04, O 2.41, O 2.46, Na 2.85", "next_site_eV": 0.87, "neighbours_there_Å": "O 2.04, O 2.17, Na 2.73", "guest_moves_Å": 1.3, "film's_largest_move_Å": 0.4, "lesser_sites_passed": 2}, {"top_eV": 1.14, "neighbours_at_the_top_Å": "O 2.14, O 2.40, Na 2.88, Na 3.22", "next_site_eV": 0.41, "neighbours_there_Å": "O 2.14, O 2.28, Na 2.72, Na 2.80", "guest_moves_Å": 1.7, "film's_largest_move_Å": 0.9}, {"top_eV": 0.82, "neighbours_at_the_top_Å": "O 2.12, Na 2.69, Na 2.79, Na 2.87", "next_site_eV": 0.0, "neighbours_there_Å": "O 2.08, O 2.12, Na 2.66, Na 2.75, Na 2.86", "guest_moves_Å": 1.8, "film's_largest_move_Å": 1.1}], "film's_bonds_changed_at_the_end": "none", "lasting_change_in_the_film_eV": 0.0}}}, "run_times": ["further relaxations at one charge, in r²SCAN at the searches' cutoff, in our DFT code, 2 runs (109 atoms): 88 s each on one H100.", "a stretch of the search for hops, in r²SCAN at the searches' cutoff, in our DFT code, 2 runs (109 atoms): 774 to 987 s each on one H100.", "single points in r²SCAN, with the search for lower states, in our DFT code, 8 runs (108 to 109 atoms): 148 to 854 s each on 8 vCPUs (AMD EPYC 9755).", "single points in r²SCAN, then r²SCAN+rVV10, then PBEsol, with the search for lower states, in our DFT code, 6 runs (109 atoms): 197 to 338 s each on 8 vCPUs (AMD EPYC 9755).", "single points in HSE06, then DD-PBE0, with the search for lower states, in our DFT code, 6 runs (109 atoms): 29 to 49 s each on one H100.", "relaxations of the film with the guest taken out, in r²SCAN at the searches' cutoff, in our DFT code, 2 runs (108 atoms): 248 to 260 s each on 4 vCPUs (AMD EPYC 9755)."]}